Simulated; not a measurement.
{"formula": "Mg2Pd3Sn", "space_group": "P-3m1", "property": "band gap", "method": {"name": "HSE06, without phonons or spin–orbit coupling", "program": "dft", "known_error": "In our tests HSE06 closed several narrow gaps, of up to 0.3 eV, and an optical one of 0.75 eV. A zero can also be false where the real crystal has a lower symmetry."}, "values": {"band_gap_eV": 0.0, "band_gap_with_spin_orbit_eV": null}, "structure": {"cell": {"a": 4.534, "c": 5.52}, "sites": [["Mg", "2d", "1/3", "2/3", 0.1628], ["Pd", "1a", 0, 0, 0], ["Pd", "2d", "1/3", "2/3", 0.6687], ["Sn", "1b", 0, 0, 0.5]], "relaxed_in": "r²SCAN", "starting_structure": "a calculated one from the Alexandria database"}, "ground_state": {"method": "r²SCAN", "program": "dft", "energy_above_hull_meV_per_atom": 0, "band_gap_eV": 0.0, "band_gap_with_spin_orbit_eV": 0.0, "magnetic_order": "none"}, "notes_on_the_results": {"notes": ["HSE06 with spin–orbit coupling wasn't run, since so plain a metal would have no gap with it either."]}, "run_times": {"this_property": ["HSE06 single point with band energies (6 atoms, 144 k-points, bands at 5 k-points): 20 s on 16 vCPUs (AMD EPYC)."]}}